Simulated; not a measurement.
{"formula": "Ba5In4Te4S7", "space_group": "Imm2", "property": "an insulator's quasiparticle gap, as photoemission measures it", "method": {"name": "a repeat of G₀W₀, starting from the crystal as relaxed in r²SCAN+rVV10", "program": "VASP 6.6.1", "settings": {"start": "r²SCAN"}, "as_run": ["G₀W₀ was repeated only on a coarser k-mesh and with the smaller bases, with no estimate of the repeat's own error. The corrections for finer meshes and for the largest basis are our DFT code's in both results, and are unchecked."], "by_quantity": ["band gap, least direct gap: G₀W₀ from r²SCAN"], "the_first_calculation_in_general": "One step of many-body perturbation theory corrects a starting functional's band edges for screened exchange and correlation. Excitons, phonons and spin–orbit coupling, which usually lower absorption edges, are left out. Started from r²SCAN it averaged 0.1 eV above 24 simple solids' measured gaps, and started from HSE06 0.3, scattering by 0.2. From r²SCAN, shallow filled d levels left gaps too narrow, by 1.4 eV in CuCl and 0.5 in ZnO, probably partly because our basis is incomplete. Our DFT code calculates the quasiparticle levels. Our own scripts extrapolate them in plane waves and k-points, interpolate the corrections onto the crystal's denser bands, and for heavy atoms may estimate spin–orbit coupling from its effect in r²SCAN."}, "caution": "Some of these results are doubtful; see the notes after them.", "structure": {"cell": {"a": 4.391, "b": 39.104, "c": 7.361}, "sites": [["Ba", "2a", 0, 0, 0], ["Ba", "4d", 0, 0.1134, 0.1506], ["Ba", "4d", 0, 0.1846, 0.6505], ["In", "4d", 0, 0.302, 0.6298], ["In", "4d", 0, 0.4458, 0.0092], ["Te", "4d", 0, 0.0893, 0.6524], ["Te", "4d", 0, 0.2407, 0.0633], ["S", "2b", 0, 0.5, 0.1831], ["S", "4d", 0, 0.3418, 0.8835], ["S", "4d", 0, 0.3474, 0.3977], ["S", "4d", 0, 0.4476, 0.6744]], "relaxed_in": "r²SCAN+rVV10", "starting_structure": "a measured one from the Crystallography Open Database"}, "values": {"band_gap_by_G₀W₀_from_r²SCAN_in_eV": 2.6, "least_direct_gap_by_G₀W₀_from_r²SCAN_in_eV": 2.6, "excess_of_the_least_direct_gap_over_the_band_gap_by_G₀W₀_from_r²SCAN_in_eV": 0}, "notes_on_the_results": {"notes": ["VASP repeated G₀W₀ from r²SCAN on the ground state's structure, with its own PAW files, on 3 k-points. A band edge lies off that mesh, so the two codes are taken to differ there as they do on it. VASP also repeated the runs that extrapolate the basis, up to a cutoff of 165 eV in the screening, on a coarse mesh. The corrections for finer meshes and higher cutoffs are our DFT code's.", "Band gap by G₀W₀: 2.60 eV with VASP's runs in place of those of our DFT code, against 2.57 from our DFT code alone.", "G₀W₀ was repeated only on a coarser k-mesh and with the smaller bases, with no estimate of the repeat's own error. The corrections for finer meshes and for the largest basis are our DFT code's in both results, and are unchecked."]}, "run_times": {"this_calculation": ["VASP, G₀W₀@r²SCAN quasiparticle energies with their ground state, 3 runs (20 atoms, 3 k-points): from 26 min (1,560 bands, 100 eV screening cutoff) to 66 min (3,180 bands, 165 eV screening cutoff) on 60 vCPUs, summing to 2.1 h."]}}